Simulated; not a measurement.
{"formula": "AgSn2(PO4)3", "space_group": "R-3c", "property": "surface energy and band edges", "of": {"face": "(1 0 -1 4)", "termination": "O, with O at 0.11 Å and Sn at 0.20 Å beneath it as cut"}, "method": {"name": "r²SCAN on a slab, with HSE06 for the band edges that are marked so", "program": "dft", "known_error": "In our tests on ten faces, ionisation energies were on average 0.4 eV off in HSE06 and 0.8 in r²SCAN, and up to 1.1 and 1.7 too low (MgO), and seven faces' affinities 0.3 and 0.4 eV off on average, and up to 0.9 and 1.2; the surface energy is untested."}, "notes": ["The band edges are the crystal's own, and leave out the face's states in the gap.", "The cut breaks 7.4 Sn–O (2.04 Å) and 3.7 Ag–O (2.54 Å) bonds per nm², for the two new faces together.", "The slab is bare and stoichiometric. A learned potential (PET-OMat) chose its cut and starting positions, from which r²SCAN relaxed it, with its middle held. A reconstruction may have been missed.", "The values leave out spin–orbit coupling.", "The remaining notes are on the crystal's structure and ground state.", "r²SCAN puts Cu's and Ag's filled d levels too high, so such a compound's gap is typically 0.8 to 1.5 eV too narrow, and can close."], "caution": "Some of these results are doubtful; see the notes after them.", "values": {"surface_energy_J_per_m2": 0.98, "ionisation_energy_eV": 7.37, "electron_affinity_eV": 4.32, "ionisation_energy_hse06_eV": 8.4, "electron_affinity_hse06_eV": 3.99, "gap_at_face_eV": 1.66, "filled_surface_states_above_valence_top_eV": 0.6, "empty_surface_states_below_conduction_bottom_eV": 0.79, "tensile_surface_stress_averaged_over_directions_N_per_m": 1.4, "outer_atoms_move_out_from_slab_middle_A": {"O": -0.47}}, "structure": {"cell": {"a": 8.658, "c": 22.618}, "sites": [["Ag", "6b", 0, 0, 0], ["Sn", "12c", 0, 0, 0.147], ["P", "18e", 0.2915, 0, 0.25], ["O", "36f", 0.0232, 0.1899, 0.9114], ["O", "36f", 0.0275, 0.2089, 0.1942]], "relaxed_in": "r²SCAN", "starting_structure": "a calculated one from the Materials Cloud three-dimensional crystals database, as copied in the data set Massive Atomic Diversity", "slab": {"atoms": 180, "thickness_A": 22.6, "surface_cell": {"a": 8.66, "b": 12.52, "gamma": 90.0}}}, "ground_state": {"method": "r²SCAN", "program": "dft", "energy_above_hull_meV_per_atom": 0, "magnetic_order": "none"}, "notes_on_the_results": {"notes": ["Relaxing moves O atoms by up to 1.1 Å, so the values are of a face that has rearranged, and may no longer end as it was cut."]}, "run_times": {"this_property": ["The learned potential PET-OMat, first guess at the structure, which DFT may not use (36 atoms): 7 s on 4 vCPUs (AMD EPYC).", "The learned potential PET-OMat, screening and relaxations of candidate slabs, 6 runs: from 13 s (at most 128 atoms) to 15 min (at most 200 atoms, 5 faces) on 16 vCPUs (Intel Xeon), summing to 44 min.", "r²SCAN relaxation in a fixed cell, 5 runs (4 k-points, cell with vacuum): from 48 s (72 atoms, 6 steps) to 10 min (144 atoms, 13 steps) on 16 vCPUs, summing to 15 min.", "r²SCAN single point, 14 runs: from 9 s (36 atoms, 72 k-points) to 15 min (216 atoms, 20 k-points, cell with vacuum) on 16 vCPUs, summing to 39 min.", "r²SCAN single point, 4 runs (36 atoms, 36 k-points): 17 to 29 s each on 4 vCPUs (AMD EPYC), summing to 83 s.", "r²SCAN single point with band energies, 2 runs (bands at 14 k-points, cell with vacuum): 2.4 min (108 atoms, 9 k-points) and 3.0 min (180 atoms, 6 k-points) on 16 vCPUs (Intel Xeon).", "r²SCAN single point with band energies (36 atoms, 16 k-points, bands at 1 k-point): 6 s on 4 vCPUs (AMD EPYC).", "HSE06 single point (36 atoms, 16 k-points): 23 s on 16 vCPUs (AMD EPYC).", "HSE06 single point, 2 runs (cell with vacuum): 1.9 min (72 atoms, 4 k-points) and 2.1 min (108 atoms, 2 k-points) on 16 vCPUs.", "Together these used 29 vCPU-hours.", "These runs were for 4 cuts of its faces together."]}}